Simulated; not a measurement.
{"formula": "Cu2NiInS4", "space_group": "I-42m", "property": "altermagnetism and spin splitting", "method": {"name": "r²SCAN", "program": "dft", "known_error": "Its classing of a given order agreed with a second analysis for all 137 antiferromagnets in our tests, so it is as sure as the calculated order and structure."}, "notes": ["The remaining notes are on the crystal's structure and ground state.", "Without a U, r²SCAN can turn an insulating sulfide or selenide with moments into a metal, as r²SCAN did GaV₄S₈ in our tests, though most such metals had no gap in HSE06 either.", "r²SCAN can give a metal moments that are too large, or that the real one lacks, and can choose the wrong order."], "caution": "The crystal's structure or ground state is in some doubt; see the notes after the results.", "structure": {"cell": {"a": 5.369, "c": 10.554}, "sites": [["Cu", "4d", 0, 0.5, 0.25], ["Ni", "2a", 0, 0, 0], ["In", "2b", 0, 0, 0.5], ["S", "8i", 0.2281, 0.2281, 0.1321]], "relaxed_in": "r²SCAN", "starting_structure": "a calculated one from the Alexandria database"}, "values": {"is_altermagnet": false, "largest_spin_moment_within_a_sphere_μB": 1.26}, "ground_state": {"method": "r²SCAN", "program": "dft", "energy_above_hull_meV_per_atom": 23, "magnetic_order": "antiferromagnetic"}, "notes_on_the_results": {"notes": ["In the calculated order, spins are parallel out to 5.37 Å, and opposed in all of the Ni–Ni pairs at 6.50 Å and in none at 7.59 Å. The real crystal's pattern can be another.", "It isn't an altermagnet, since a translation takes one spin's atoms to the other's, which makes the two spins' bands the same at every k-point. None of the orders that were searched is one.", "The remaining notes are on the crystal's structure and ground state.", "The Ni ions lie on a symmetry axis and, by a rough count from the net moment, may have their d level partly filled. Uniform strains that split it led to no clearly lower state, but no run started from a Jahn–Teller distortion that alternates from ion to ion. So r²SCAN could have missed a gap that needs such a distortion, or an order of the orbitals or charges."]}}